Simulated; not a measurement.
{"formula": "BiCuSnSe3", "space_group": "P2_1/m", "property": "refractive index and optical absorption", "method": {"name": "r²SCAN with spin–orbit coupling, by independent particles, with the shift that would give HSE06's gap without the coupling, and without excitons, local fields or phonons", "program": "dft", "known_error": "In our tests it missed 15 measured gaps of compounds of Tl, Pb or Bi by 0.4 eV on average, mostly too low, and eight refractive indices were 4% too high."}, "notes": ["Each transition is smeared by 0.1 eV, which limits how well an onset is placed.", "The remaining notes are on the crystal's structure and ground state.", "The ground state's two gaps alone don't show whether spin–orbit coupling has inverted the bands.", "r²SCAN+rVV10 puts Cu's and Ag's filled d levels too high, so such a compound's gap is typically 0.6 to 1.1 eV too narrow, and can close.", "With spin–orbit coupling a gap in r²SCAN+rVV10 is usually too narrow, unless the bands are inverted, so it needn't be nearer the real one than the gap without."], "values": {"refractive_index_at_long_wavelengths": 4.77, "electronic_permittivity": 22.7, "refractive_index_at_589_nm": 4.43, "refractive_index_at_589_nm_by_polarisation": {"nearly perpendicular to the bc plane": 4.22, "along b": 4.7, "at 7° from c": 4.43}, "birefringence_at_long_wavelengths": 1.166, "birefringence_at_589_nm": 0.476, "abbe_number": null, "onset_of_direct_absorption_at_1_per_μm_eV": 0.85, "onset_above_band_gap_eV": 0.15, "onset_of_direct_absorption_at_10_per_μm_eV": 1.05, "direct_absorption_at_589_nm_per_μm": 67, "efficiency_of_an_ideal_solar_cell_0.5_μm_thick_by_direct_absorption_percent": 20.2}, "structure": {"cell": {"a": 8.346, "b": 4.06, "c": 9.086, "beta": 100.94}, "sites": [["Bi", "2e", 0.1676, 0.25, 0.1506], ["Cu", "2e", 0.57, 0.25, 0.5718], ["Sn", "2e", 0.6737, 0.25, 0.2706], ["Se", "2e", 0.0812, 0.25, 0.8291], ["Se", "2e", 0.2675, 0.25, 0.4839], ["Se", "2e", 0.5828, 0.25, 0.851]], "relaxed_in": "r²SCAN+rVV10", "starting_structure": "a calculated one from the Alexandria database"}, "ground_state": {"method": "r²SCAN+rVV10", "program": "dft", "energy_above_hull_meV_per_atom": 68, "magnetic_order": "none"}, "notes_on_the_results": {"notes": ["Every transition is moved up by 0.31 eV, which without the coupling would make the least direct gap 1.19 eV, as in HSE06. The coupling narrows r²SCAN's least direct gap by 0.34 eV, to 0.54 eV, which the shift makes 0.85 eV. It narrows r²SCAN's band gap by 0.37 eV, and the same change turns the 1.07 eV in HSE06 into 0.70 eV.", "The polarisations' onsets lie close together: their spread, from where one reaches 1 per μm to where all do, is 0.06 eV.", "Up to 8 eV, the mean ε₂, smoothed by 0.1 eV, has a peak of 28 at 2.0 eV.", "Light of 589 nm lies above the direct gap, so the index there is the real part of a complex one, which we haven't tested and which can change fast with the wavelength. The mean index doesn't rise from 656 nm to 486, where it is 5.01 and 3.66, so it has no Abbe number.", "Sunlight (AM1.5G) offers 60.7 mA/cm² above the band gap of 0.70 eV, of which a film 500 nm thick on a mirror, with no reflection at its front, absorbs 52.3 by direct transitions. With only the radiative loss of a perfect absorber with that gap, a film's efficiency would be 20.2%.", "Without the coupling, by the same functional and shift, absorption would reach 1 per μm at 1.30 eV, which is 0.23 eV above its band gap of 1.07 eV; the spread between polarisations would be 0.16 eV; at 589 nm the absorption would be 58 per μm and the index 5.47; a film's efficiency would be 26.2%."]}, "run_times": {"this_property": ["r²SCAN single point, 2 runs (12 atoms): 8 s (36 k-points) and 32 s (140 k-points) on 4 vCPUs (AMD EPYC).", "r²SCAN single point with band energies, 2 runs (12 atoms, 80 k-points): 14 s (bands at 90 k-points) and 20 s (bands at 148 k-points) on 16 vCPUs (AMD EPYC).", "r²SCAN single point with band energies, 2 runs (12 atoms, 80 k-points): 21 s (bands at 15 k-points) and 30 s (bands at 30 k-points) on 4 vCPUs (AMD EPYC).", "HSE06 single point with band energies (12 atoms, 48 k-points, bands at 15 k-points): 46 s on 16 vCPUs (AMD EPYC).", "HSE06 single point (12 atoms, 48 k-points): 28 s on 16 vCPUs (AMD EPYC).", "r²SCAN+SOC single point with band energies (12 atoms, 48 k-points, with a search for the band edges over many further k-points): 19 s on 16 vCPUs (AMD EPYC).", "r²SCAN+SOC ground state and band symmetries (12 atoms, 96 k-points): 2.7 min on 16 vCPUs (AMD EPYC).", "r²SCAN+SOC single point with independent-particle optics (12 atoms, 108 k-points, 864-point k-mesh for the optics, 304 bands): 7.7 min on 16 vCPUs (AMD EPYC).", "r²SCAN single point with independent-particle optics (12 atoms, 108 k-points, 864-point k-mesh for the optics, 152 bands): 73 s on 16 vCPUs (AMD EPYC).", "r²SCAN single point with independent-particle optics (12 atoms, 120 k-points, 152 bands, k·p interpolation between the k-points): 2.2 min on 4 vCPUs (AMD EPYC).", "Together these used 3.9 vCPU-hours."]}}